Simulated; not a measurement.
{"material": "Pm-3m ScAl₃(111) on P4/mmm PdHg(110)", "family": "joints between two conductors", "design": {"substrate": "PdHg", "film": "ScAl3", "fit": 1}, "method": "One abrupt interface between two stoichiometric slabs in vacuum, at 0 K, with the film strained to the substrate. Each crystal was relaxed beforehand in r²SCAN+rVV10 in VASP. The learned potential PET-MAD ranked its faces and endings, and with D3 chose the arrangement, and but for a ferromagnet set the film's thinning and inner displacements and each slab's far face, which DFT holds as they are. r²SCAN+rVV10 in our DFT code (PAW, 480 eV, dipole correction) relaxed up to 6 Å on each side of the interface, and the same atoms of each slab alone, for up to three pairs of endings. The values are those of the pair with the highest work of separation less what its two cuts cost in the potential.", "check_against_measurements": {"summary": "The works were compared with published values for 30 pairs. The 6 pairs of solid elements, whose values rest on estimated surface energies, were 0.27 J/m² off (root mean square), but the 24 of a metal on a carbide, nitride or boride, mostly measured as liquid drops and then raised by 28% (the median by which the solid metals' calculated surface energies exceed their liquids' measured surface tensions), were 1.3 J/m² too high on average, and their differences hardly beat predicting none (1.15 against 1.26 J/m²). The work functions of 41 faces, nearly all of elements, were 0.31 eV off, and 0.11 eV too low on average. Works between other compounds, and the distance, are unchecked. About a fifth of the library was added after this comparison: most of its magnets, ordered alloys and semimetals, every crystal of over 24 atoms, and those with Pr, Nd or a noble gas.", "properties": {"work of separation": {"bar": "missed, with an error in a change of 1.18 J/m², against a bar of 0.45 and 1.44 for predicting no change", "least_change_taken_as_resolved": "1.45 J/m²"}, "contact potential": {"bar": "missed, with an error in a change of 0.41 eV, against a bar of 0.30 and 0.82 for predicting no change", "least_change_taken_as_resolved": "0.45 eV"}}}, "warnings": ["Nothing tests whether the two crystals would react, or whether this interface could be grown. Other faces, endings or oxygen contents can give very different values."], "caution": "Some of these results are doubtful; see the notes after them.", "substrate": {"formula": "PdHg", "space_group": "P4/mmm", "lattice_lengths_A": [3.03, 3.03, 3.791], "face": "(110)", "cells_in_the_ending": 1, "outer_planes_before_relaxing": "PdHg, PdHg at 2.1 Å", "bare_work_function_eV": 4.5}, "film": {"formula": "ScAl3", "space_group": "Pm-3m", "lattice_lengths_A": [4.079, 4.079, 4.079], "face": "(111)", "cells_in_the_ending": 1, "outer_planes_before_relaxing": "ScAl₃, ScAl₃ at 2.4 Å", "bare_work_function_eV": 4.39}, "fit": "4 cells of ScAl₃(111) on 7 of PdHg(110), with [10-1] along [1-11], in 113.7 Å² and 164 atoms; the film is strained by +0.4% and −1.8% in the plane and +0.5% along its normal", "values": {"work_of_separation_J_per_m2": 2.43, "shortest_distance_across_A": 2.47, "contact_potential_eV": -0.11}, "standard_errors": {}, "definitions": {"work_of_separation_J_per_m2": "The energy to part the interface into two relaxed slabs, with the film still strained.", "shortest_distance_across_A": "The shortest distance between an atom of the substrate and one of the film.", "contact_potential_eV": "The film's work function less the substrate's, on the bare faces that join."}, "search": ["the learned potential PET-MAD, with D3's dispersion, relaxed 32 placings, and has a work of separation of 2.51 J/m² for this one", "PdHg ends, before relaxing and in one cell of its face, in PdHg, PdHg at 2.1 Å", "ScAl₃ ends, before relaxing and in one cell of its face, in ScAl₃, ScAl₃ at 2.4 Å"], "other_endings": [], "bonding": "shortest distance across 2.47 Å (Al–Pd, the film's atom first); contacts within 1.17 times their covalent radii and 0.7 Å of both atoms' shortest: Al–Pd 14.1 per nm² at 2.47–2.74 Å, Sc–Pd 4.4 per nm² at 2.65–2.99 Å, Al–Hg 11.4 per nm² at 2.66–2.96 Å, Sc–Hg 6.2 per nm² at 2.79–3.10 Å", "structure": {"cell_A": [[3.791, 4.285, 0.0], [-15.163, 12.855, 0.0], [0.0, 0.0, 35.84]], "symbols": "Pd Hg Pd Hg Pd Hg Pd Hg Pd Hg Pd Hg Pd Hg Pd Hg Pd Hg Pd Hg Pd Hg Pd Hg Pd Hg Pd Hg Pd Hg Pd Hg Pd Hg Pd Hg Pd Hg Pd Hg Pd Hg Pd Hg Pd Hg Pd Hg Pd Hg Pd Hg Pd Hg Pd Hg Pd Hg Pd Hg Pd Hg Pd Hg Pd Hg Pd Hg Pd Hg Pd Hg Pd Hg Pd Hg Pd Hg Pd Hg Pd Hg Pd Hg Sc Al Al Al Sc Al Al Al Sc Al Al Al Sc Al Al Al Sc Al Al Al Sc Al Al Al Sc Al Al Al Sc Al Al Al Sc Al Al Al Sc Al Al Al Sc Al Al Al Sc Al Al Al Sc Al Al Al Sc Al Al Al Sc Al Al Al Sc Al Al Al Sc Al Al Al Sc Al Al Al Sc Al Al Al Sc Al Al Al", "substrate_atoms": 84, "positions_from_the_learned_potential_A": [[-11.38, 15.0, 6.89], [-9.48, 12.85, 6.54], [-11.38, 12.86, 8.87], [-9.48, 15.0, 8.89], [-11.38, 15.0, 11.0], [-9.48, 12.85, 11.0], [-11.33, 12.89, 13.12], [-9.44, 15.03, 13.13], [-11.35, 15.03, 15.24], [-9.38, 13.0, 15.29], [-11.31, 13.16, 17.57], [-9.3, 15.2, 17.36], [-7.59, 10.71, 6.89], [-5.69, 8.57, 6.54], [-7.59, 8.57, 8.87], [-5.69, 10.71, 8.89], [-7.58, 10.71, 11.0], [-5.69, 8.57, 11.0], [-7.58, 8.55, 13.16], [-5.72, 10.68, 13.11], [-7.6, 10.7, 15.18], [-5.76, 8.42, 15.53], [-7.96, 8.51, 17.87], [-6.0, 10.62, 17.44], [-11.38, 10.71, 6.89], [-9.48, 8.57, 6.54], [-7.59, 12.86, 8.87], [-9.48, 10.71, 8.89], [-11.38, 10.71, 11.0], [-9.48, 8.57, 11.0], [-7.55, 12.88, 13.15], [-9.45, 10.73, 13.1], [-11.23, 10.84, 15.23], [-9.46, 8.59, 15.35], [-7.3, 13.29, 17.63], [-9.29, 11.15, 17.43], [-3.8, 6.43, 6.89], [-1.9, 4.28, 6.54], [-3.8, 4.29, 8.87], [-1.9, 6.43, 8.89], [-3.79, 6.43, 11.0], [-1.9, 4.28, 11.0], [-3.78, 4.28, 13.11], [-1.91, 6.43, 13.12], [-3.73, 6.41, 15.24], [-1.93, 4.25, 15.34], [-3.51, 4.4, 17.84], [-1.64, 6.55, 17.38], [-3.8, 10.71, 6.89], [-1.9, 8.57, 6.54], [-3.8, 8.57, 8.87], [-5.69, 6.43, 8.89], [-3.79, 10.71, 11.0], [-1.9, 8.57, 11.0], [-3.82, 8.56, 13.18], [-5.69, 6.43, 13.16], [-3.93, 10.68, 15.18], [-1.81, 8.6, 15.3], [-4.38, 7.34, 17.8], [-2.93, 9.9, 17.55], [-0.01, 2.14, 6.89], [-13.27, 12.85, 6.54], [3.79, 4.29, 8.87], [1.89, 2.14, 8.89], [-0.0, 2.14, 11.0], [-13.27, 12.85, 11.0], [3.77, 4.27, 13.13], [1.87, 2.13, 13.13], [-0.11, 2.07, 15.25], [-13.25, 12.89, 15.24], [-11.39, 17.0, 17.51], [1.76, 2.08, 17.37], [-0.01, 6.43, 6.89], [1.89, 4.28, 6.54], [-0.0, 4.29, 8.87], [-1.9, 2.14, 8.89], [-0.0, 6.43, 11.0], [1.89, 4.28, 11.0], [-0.03, 4.27, 13.14], [-1.9, 2.12, 13.1], [0.02, 6.39, 15.17], [1.84, 4.2, 15.28], [-0.27, 3.98, 17.63], [-2.1, 1.83, 17.42], [-10.77, 10.76, 29.2], [-9.82, 15.57, 29.3], [-8.89, 12.92, 29.3], [-11.68, 13.45, 29.29], [-13.28, 12.92, 26.82], [-10.44, 12.39, 26.89], [-11.38, 15.05, 26.89], [-8.56, 14.52, 26.89], [-10.12, 13.99, 24.5], [-7.27, 13.46, 24.5], [-12.01, 11.85, 24.5], [-9.17, 11.31, 24.5], [-10.74, 10.78, 22.16], [-9.8, 15.59, 22.09], [-8.85, 12.92, 22.12], [-11.7, 13.45, 22.11], [-13.26, 12.96, 19.75], [-10.4, 12.39, 19.77], [-11.35, 15.1, 19.43], [-8.49, 14.44, 19.77], [-5.08, 9.69, 29.2], [-7.92, 10.22, 29.3], [-6.99, 7.56, 29.3], [-6.0, 12.38, 29.29], [-7.6, 11.85, 26.82], [-4.75, 11.32, 26.89], [-9.48, 9.7, 26.89], [-6.66, 9.16, 26.89], [-8.22, 8.64, 24.5], [-5.38, 8.1, 24.5], [-6.33, 10.78, 24.5], [-3.48, 10.24, 24.5], [-5.06, 9.71, 22.19], [-7.91, 10.23, 22.15], [-6.96, 7.57, 22.2], [-6.01, 12.39, 22.13], [-7.58, 11.75, 19.83], [-4.7, 11.31, 19.83], [-9.51, 9.61, 19.69], [-6.56, 9.13, 19.81], [-3.19, 4.33, 29.2], [-2.24, 9.15, 29.3], [-1.3, 6.49, 29.3], [-4.1, 7.02, 29.29], [-5.7, 6.49, 26.82], [-2.86, 5.96, 26.89], [-3.8, 8.63, 26.89], [-0.98, 8.09, 26.89], [-2.54, 7.56, 24.5], [0.31, 7.03, 24.5], [-4.43, 5.42, 24.5], [-1.59, 4.89, 24.5], [-3.16, 4.37, 22.15], [-2.22, 9.17, 22.2], [-1.27, 6.52, 22.16], [-4.09, 7.04, 22.19], [-5.69, 6.51, 19.98], [-2.92, 6.04, 19.72], [-3.78, 8.64, 19.84], [-1.11, 8.13, 19.83], [2.5, 3.26, 29.2], [-0.34, 3.79, 29.3], [0.59, 1.13, 29.3], [1.59, 5.95, 29.29], [-0.01, 5.42, 26.82], [2.83, 4.89, 26.89], [-1.9, 3.27, 26.89], [0.92, 2.74, 26.89], [-0.64, 2.21, 24.5], [-12.96, 14.53, 24.5], [1.25, 4.35, 24.5], [-11.07, 16.67, 24.5], [2.53, 3.27, 22.1], [-0.31, 3.85, 22.13], [0.61, 1.14, 22.09], [1.6, 5.99, 22.13], [-0.01, 5.56, 19.84], [2.85, 4.96, 19.73], [-1.86, 3.39, 19.66], [0.85, 2.84, 19.77]], "relaxed_positions_A": [[-11.38, 15.0, 6.89], [-9.48, 12.85, 6.54], [-11.38, 12.86, 8.87], [-9.48, 15.0, 8.89], [-11.38, 15.0, 11.0], [-9.48, 12.85, 11.0], [-11.33, 12.9, 13.12], [-9.44, 15.03, 13.12], [-11.35, 15.02, 15.23], [-9.36, 13.01, 15.29], [-11.29, 13.18, 17.56], [-9.28, 15.24, 17.37], [-7.59, 10.71, 6.89], [-5.69, 8.57, 6.54], [-7.59, 8.57, 8.87], [-5.69, 10.71, 8.89], [-7.58, 10.71, 11.0], [-5.69, 8.57, 11.0], [-7.59, 8.55, 13.14], [-5.71, 10.69, 13.12], [-7.58, 10.71, 15.17], [-5.72, 8.44, 15.52], [-8.0, 8.51, 17.9], [-6.05, 10.64, 17.45], [-11.38, 10.71, 6.89], [-9.48, 8.57, 6.54], [-7.59, 12.86, 8.87], [-9.48, 10.71, 8.89], [-11.38, 10.71, 11.0], [-9.48, 8.57, 11.0], [-7.54, 12.89, 13.13], [-9.45, 10.74, 13.11], [-11.25, 10.86, 15.22], [-9.46, 8.6, 15.35], [-7.34, 13.29, 17.61], [-9.3, 11.13, 17.4], [-3.8, 6.43, 6.89], [-1.9, 4.28, 6.54], [-3.8, 4.29, 8.87], [-1.9, 6.43, 8.89], [-3.79, 6.43, 11.0], [-1.9, 4.28, 11.0], [-3.78, 4.28, 13.11], [-1.91, 6.43, 13.12], [-3.74, 6.39, 15.23], [-1.91, 4.25, 15.33], [-3.44, 4.4, 17.84], [-1.59, 6.55, 17.39], [-3.8, 10.71, 6.89], [-1.9, 8.57, 6.54], [-3.8, 8.57, 8.87], [-5.69, 6.43, 8.89], [-3.79, 10.71, 11.0], [-1.9, 8.57, 11.0], [-3.81, 8.56, 13.18], [-5.69, 6.44, 13.16], [-3.89, 10.71, 15.16], [-1.83, 8.59, 15.3], [-4.37, 7.29, 17.78], [-2.99, 9.91, 17.54], [-0.01, 2.14, 6.89], [-13.27, 12.85, 6.54], [3.79, 4.29, 8.87], [1.89, 2.14, 8.89], [-0.0, 2.14, 11.0], [-13.27, 12.85, 11.0], [3.76, 4.26, 13.12], [1.87, 2.13, 13.12], [-0.12, 2.04, 15.22], [-13.25, 12.89, 15.22], [-11.44, 16.95, 17.51], [1.71, 2.03, 17.36], [-0.01, 6.43, 6.89], [1.89, 4.28, 6.54], [-0.0, 4.29, 8.87], [-1.9, 2.14, 8.89], [-0.0, 6.43, 11.0], [1.89, 4.28, 11.0], [-0.04, 4.26, 13.12], [-1.91, 2.12, 13.1], [0.01, 6.41, 15.15], [1.79, 4.17, 15.28], [-0.26, 3.97, 17.63], [-2.08, 1.82, 17.4], [-10.76, 10.77, 29.21], [-9.82, 15.58, 29.31], [-8.88, 12.92, 29.3], [-11.68, 13.46, 29.3], [-13.28, 12.92, 26.83], [-10.44, 12.39, 26.9], [-11.38, 15.06, 26.9], [-8.56, 14.52, 26.9], [-10.11, 14.0, 24.51], [-7.27, 13.46, 24.51], [-12.01, 11.86, 24.51], [-9.17, 11.32, 24.51], [-10.75, 10.79, 22.14], [-9.81, 15.59, 22.09], [-8.86, 12.92, 22.12], [-11.7, 13.46, 22.11], [-13.27, 12.94, 19.74], [-10.42, 12.39, 19.77], [-11.38, 15.09, 19.44], [-8.48, 14.45, 19.78], [-5.08, 9.7, 29.21], [-7.92, 10.22, 29.31], [-6.99, 7.56, 29.3], [-5.99, 12.38, 29.3], [-7.59, 11.85, 26.83], [-4.75, 11.32, 26.9], [-9.48, 9.7, 26.9], [-6.66, 9.17, 26.9], [-8.22, 8.64, 24.51], [-5.38, 8.11, 24.51], [-6.32, 10.78, 24.51], [-3.48, 10.25, 24.51], [-5.06, 9.71, 22.18], [-7.91, 10.23, 22.14], [-6.96, 7.57, 22.2], [-6.02, 12.39, 22.13], [-7.59, 11.75, 19.81], [-4.71, 11.31, 19.86], [-9.53, 9.62, 19.7], [-6.59, 9.13, 19.83], [-3.18, 4.34, 29.21], [-2.23, 9.15, 29.31], [-1.3, 6.49, 29.3], [-4.1, 7.03, 29.3], [-5.7, 6.49, 26.83], [-2.85, 5.97, 26.9], [-3.79, 8.63, 26.9], [-0.98, 8.1, 26.9], [-2.53, 7.57, 24.51], [0.31, 7.04, 24.51], [-4.43, 5.43, 24.51], [-1.59, 4.89, 24.51], [-3.15, 4.37, 22.15], [-2.22, 9.17, 22.19], [-1.25, 6.52, 22.16], [-4.09, 7.04, 22.19], [-5.69, 6.52, 19.94], [-2.92, 6.04, 19.74], [-3.8, 8.65, 19.82], [-1.06, 8.14, 19.82], [2.5, 3.27, 29.21], [-0.34, 3.8, 29.31], [0.59, 1.14, 29.3], [1.59, 5.96, 29.3], [-0.01, 5.42, 26.83], [2.83, 4.89, 26.9], [-1.9, 3.27, 26.9], [0.92, 2.74, 26.9], [-0.64, 2.21, 24.51], [-12.96, 14.53, 24.51], [1.26, 4.36, 24.51], [-11.06, 16.68, 24.51], [2.53, 3.28, 22.1], [-0.31, 3.85, 22.13], [0.62, 1.14, 22.1], [1.6, 5.98, 22.13], [-0.01, 5.55, 19.81], [2.85, 4.93, 19.73], [-1.85, 3.39, 19.69], [0.86, 2.83, 19.78]], "largest_force_eV_per_A": 0.02}, "notes_on_the_results": {"warnings": ["The interface has rearranged, moving an atom of Pd in PdHg by 1.5 Å. The work includes that, and another search could end elsewhere."]}, "run_times": ["structure search with the learned potential PET-MAD and D3 (164 atoms): 373 s on 16 vCPUs (AMD EPYC).", "r²SCAN+rVV10 relaxation of a slab in our DFT code, 3 runs (80 to 164 atoms): 79 to 729 s each on 16 vCPUs (AMD EPYC).", "r²SCAN+rVV10 single point of a slab in our DFT code, 3 runs (80 to 164 atoms): 58 to 577 s each on 16 vCPUs (AMD EPYC, Intel Xeon)."]}